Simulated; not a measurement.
{"formula": "MgFeSb6", "space_group": "C2/m", "property": "relaxed structure and formation energy", "method": {"name": "r²SCAN+rVV10", "program": "dft"}, "notes": ["A learned potential took the relaxation's first steps, and DFT finished it. No distortion of lower symmetry was looked for, except any that an order of spins or orbitals brings, so the crystal may be unstable against one.", "The values with spin–orbit coupling rest on a further run, with no atom moved and the spins started along c. All the others leave it out.", "The hull is built from a list of measured and predicted phases of these elements, in the same method. Most of those were relaxed by a learned potential and then loosely by DFT, which in a few left the potential's cell as it was.", "In our tests the cohesive energies of 22 transition metals missed by 0.4 eV per atom on average, and a compound carries its elements' errors in proportion.", "The states at the Fermi level are averaged over about 0.1 eV.", "A label such as Sb1 counts that element's sites, in the structure's order.", "Our list of phases has no other structure of this formula, so none was compared.", "r²SCAN puts the magnetic metals Cr, Fe and Co too low in energy beside many of their compounds, so one that has been made can seem unstable, most of all where that element is among its competing phases. In our tests, the formation energies of CoSb, Co₂P, Zr₂Co, HfCo₂, FeGe, FeSi and Cr₃Si lay about 0.1 to 0.2 eV per atom above measured ones, but those of Pt's alloys with Cr or Fe (CrPt₃, FePt, FePt₃ and Fe₃Pt) lay about as far below.", "r²SCAN+rVV10 can give a metal moments that are too large, or that the real one lacks, and can choose the wrong order."], "structure": {"cell": {"a": 13.429, "b": 9.551, "c": 9.59, "beta": 133.92}, "sites": [["Mg", "4e", 0.25, 0.25, 0], ["Fe", "4f", 0.25, 0.25, 0.5], ["Sb", "4i", 0.1436, 0, 0.7806], ["Sb", "4i", 0.15, 0, 0.4864], ["Sb", "8j", 0.0201, 0.3481, 0.1704], ["Sb", "8j", 0.1503, 0.3501, 0.6325]], "relaxed_in": "r²SCAN+rVV10", "before_relaxation": {"source": "a calculated one from the Alexandria database", "space_group": "C2/m", "cell": {"a": 13.399, "b": 9.263, "c": 9.733, "beta": 133.3}, "sites": [["Mg", "4e", 0.25, 0.25, 0], ["Fe", "4f", 0.25, 0.25, 0.5], ["Sb", "4i", 0.142, 0, 0.7641], ["Sb", "4i", 0.1544, 0, 0.4717], ["Sb", "8j", 0.0265, 0.3411, 0.1774], ["Sb", "8j", 0.1515, 0.3381, 0.6326]]}}, "values": {"formation_energy_eV_per_atom": 0.025, "energy_above_hull_meV_per_atom": 128, "cohesive_energy_eV_per_atom": 2.91, "band_gap_eV": 0.0, "states_at_fermi_level_per_eV_per_atom": 0.36, "unenhanced_sommerfeld_coefficient_mJ_per_K2_per_mol_of_atoms": 0.84, "density_g_per_cm3": 6.08, "volume_Å3_per_atom": 27.69, "magnetic_order": "antiferromagnetic", "kind_of_order_is_decided_in_this_method": true, "net_moment_μB_per_formula_unit": 0.0, "formation_energy_with_spin_orbit_eV_per_atom": 0.024, "band_gap_with_spin_orbit_eV": 0.0, "states_at_fermi_level_with_spin_orbit_per_eV_per_atom": 0.35, "dimensions_of_bonding": 3, "is_polar": false, "nearest_neighbours_Å": {"Fe–Sb": 2.58, "Mg–Sb": 2.83}, "neighbours": {"Mg": "6 Sb (2 at 2.83, 2 at 2.91 and 2 at 2.93 Å) [octahedron, angles 79 to 101°]", "Fe": "6 Sb (2 at 2.58, 2 at 2.62 and 2 at 2.70 Å) [octahedron, angles 83 to 97°]", "Sb1": "2 Mg at 2.83 Å and 2 Sb at 2.84 and 2.88 Å", "Sb2": "2 Fe at 2.70 Å and 2 Sb at 2.84 and 2.88 Å", "Sb3": "1 Fe at 2.62 Å, 2 Sb at 2.90 and 2.92 Å and 1 Mg at 2.91 Å", "Sb4": "1 Fe at 2.58 Å, 2 Sb at 2.86 and 2.92 Å and 1 Mg at 2.93 Å"}, "lowest_mixture_of_other_formulas": [{"formula": "Sb", "share_of_atoms": 0.667}, {"formula": "Mg3Sb2", "space_group": "Ia-3", "share_of_atoms": 0.208, "formation_energy_eV_per_atom": -0.492, "structure_is_from": "the Materials Project"}, {"formula": "Fe", "share_of_atoms": 0.125}], "energy_above_that_mixture_meV_per_atom": 128}, "notes_on_the_results": {"notes": ["The formation energy is relative to hcp Mg, ferromagnetic bcc Fe and rhombohedral Sb.", "The Mg₃Sb₂ in the mixture lies 7 meV per atom below its usual form, which is in space group P-3m1 (COD 1539534)."], "on_the_method": {"known_error": "On compounds with a large volume per atom in our tests, it missed measured formation enthalpies by 0.06 eV per atom and volumes by 1.7% on average. Its competing phases and elements may have used any of our builds. Put on one zero, their energies agreed within 0.13 meV per atom in nine of ten, but about one magnetic run in fifty ended in another state."}}, "run_times": {"relaxation_and_ground_state": ["The learned potential PET-OMat, first guess at the structure, which DFT may not use (16 atoms): 9 s on 4 vCPUs (AMD EPYC).", "r²SCAN+rVV10 single point, 15 runs: from 7 s (16 atoms, 105 k-points, light settings) to 1.9 min (32 atoms, 48 k-points, spin-polarised, light settings) on 16 vCPUs, summing to 11 min.", "r²SCAN+rVV10 relaxation, 3 runs: from 26 s (16 atoms, 105 k-points, 7 steps) to 4.4 min (16 atoms, 105 k-points, spin-polarised, 11 steps) on 16 vCPUs (Intel Xeon), summing to 6.9 min.", "r²SCAN+rVV10 single point with band energies (32 atoms, 108 k-points, bands at 114 k-points, spin-polarised): 4.9 min on 16 vCPUs (Intel Xeon).", "r²SCAN+rVV10 single point with density of states (32 atoms, 3×3×3 k-mesh, 6×6×6 k-mesh for the density of states, spin-polarised): 1.9 min on 16 vCPUs (Intel Xeon).", "r²SCAN+rVV10+SOC single point with density of states (32 atoms, 3×3×3 k-mesh, 6×6×6 k-mesh for the density of states): 8.9 min on 16 vCPUs (Intel Xeon).", "Together these used 9.1 vCPU-hours."]}}